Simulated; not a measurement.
{"step": "C–C + H₂O → C–OH + H–C", "site": "one of the stack's own C–C bonds", "place": "1.1 Å into the 4H-SiC from interface 1, the Si face, (0001), of 4H-SiC under SiO₂", "stack": "SiO₂ on the polar faces of 4H-SiC (model 4)", "series": ["the reactions of one bond (at C153–C169, one of the stack's own C–C bonds) in a stack of SiO₂ on the polar faces of 4H-SiC (model 4), by the reagent"], "model": "The clean cell has 280 atoms and is 11.1 × 11.1 Å in the plane. It repeats 15 Å of 4H-SiC and 11 Å of amorphous SiO₂, with no vacuum. In the plane the 4H-SiC has r²SCAN's lattice constant (a = 3.078 Å). The film is one small, fully bonded network of about 2.3 g/cm³, which stands in for the glass. Interface 1 has 11 Si–O bonds to the film, with one C adatom on a hollow between three Si (the H3 site) and one C atom on a Si site of the top plane. Interface 2 has six C–Si and three C–O bonds to the film. The cell is one of 48 networks that were annealed by switching bonds under a model of springs, with eight H atoms on chosen sorts of site. The learned potential PET-MAD relaxed the lowest, and r²SCAN chose among eight for a low energy, a clean gap, a small field in the channel and a usual density. The cell was aged until 47 anneals and pushes with PET-MAD proposed nothing that r²SCAN put 0.01 eV lower. r²SCAN then relaxed its atoms and its period. A real interface has many local structures, and this is only one.", "method": "Plane-wave PAW DFT in our DFT code, with waves that fade out about a cutoff of 510 eV and end at 561, the one k-point (¼, ¼, ¼) and 0.01 eV of Gaussian smearing. A model of springs sketched routes for this step, with its possible partners and the sides from which they meet. A learned potential followed those, and proposed 4 routes. The meta-GGA r²SCAN took a single point at each one's top, and relaxed the ends of the lowest 2, with all atoms free in a fixed lattice. It ran a climbing-image nudged elastic band of five inner images on 2 of them, and the one with about the lowest top is given, with a preference for the named bonds and for low ends. The screened hybrid HSE06 then relaxed that route's ends and band again. The values in the double range-separated hybrid HISS are single points on HSE06's structures. The values in r²SCAN+rVV10 and the GGA RPBE are single points on r²SCAN's structures. The periodic images of each stage's fitted dipole are removed by this study's own model of layered dielectrics. Every functional's start, top and end were solved with a search for lower electronic states. This is one step at one site of one model, and another mechanism can be lower. The energies have no vibrations, tunnelling or temperature.", "known_errors": "Against 10 measured activation energies of H₂'s reaction with dangling bonds and of the H's loss, with zero-point terms, HSE06 was 0.35 eV off on average (16% of their size). That missed our marks, but beat predicting no change between like cases. The others' mean misses were: HISS 0.36 eV (17%), r²SCAN 0.39 eV (18%). At the Si and Ge of a channel, its barriers counted from H₂ in the gas were on average 0.33 eV too low (21%), and its energies to free an H atom 0.48 eV too high (18%). Some of the measured barriers count from H₂ dissolved in the oxide, which could move that first error by 0.1 eV (6%) either way. Those are all in Si, SiGe, SiC or SiO₂, and no other material's, passivant's or step's energy was checked. In 162 cases drawn at random, a wider search from another seed found a top over 0.1 eV lower in r²SCAN for 11, by up to 1.05 eV (65% of its barrier). In 124 cases, VASP's r²SCAN barrier on the same structures differed by 0.01 eV on average (0.9%).", "conventions": "The reaction energy is the end's less the start's. Each is this route's own local minimum, with the reactants or the products side by side, and their lowest form can lie well under it. Atoms keep their numbers in the clean stack, but for added ones and the site's own H, which follow those, and z runs across the layers. Each near atom is given in one periodic image, so a bond may cross the cell's edge. An IAO charge is an atom's charge in our DFT code's intrinsic atomic orbitals.", "bonds_in_HSE06": {"broken": ["C153–C169", "O281–H283"], "formed": ["C153–H283", "C169–O281"]}, "barrier_eV": {"HSE06": 3.34, "HISS": 3.44, "r²SCAN": 3.17, "r²SCAN+rVV10": 3.18, "RPBE": 3.24}, "reverse_barrier_eV": {"HSE06": 2.19, "HISS": 2.41, "r²SCAN": 1.95, "r²SCAN+rVV10": 1.93, "RPBE": 1.87}, "reaction_energy_eV": {"HSE06": 1.15, "HISS": 1.03, "r²SCAN": 1.22, "r²SCAN+rVV10": 1.25, "RPBE": 1.37}, "eV over the neutral site alone and H₂O in the gas": {"start": {"HSE06": 0.29, "HISS": 0.21, "r²SCAN": 0.02, "r²SCAN+rVV10": -0.22, "RPBE": 0.8}, "top": {"HSE06": 3.63, "HISS": 3.65, "r²SCAN": 3.2, "r²SCAN+rVV10": 2.96, "RPBE": 4.04}, "end": {"HSE06": 1.44, "HISS": 1.24, "r²SCAN": 1.24, "r²SCAN+rVV10": 1.03, "RPBE": 2.17}}, "agreement_of_the_functionals": {"spread_of_the_barrier": "0.27 eV, or 8% of HSE06's barrier", "all_give_the_reaction_energy_one_sign": true}, "paths": {"HSE06": {"distance_along_it_angstrom": [0.0, 0.88, 2.22, 3.92, 5.11, 6.54, 8.24], "uncorrected_energy_eV": [0.0, 0.06, 0.29, 0.81, 1.93, 3.34, 1.15], "lengths_angstrom": {"C153–C169": [1.64, 1.63, 1.63, 1.64, 1.89, 2.91, 3.02], "C153–H283": [3.98, 3.8, 3.7, 2.87, 2.07, 1.84, 1.07], "C169–O281": [3.2, 3.66, 3.08, 2.81, 2.63, 2.22, 1.4], "O281–H283": [0.96, 0.96, 0.96, 0.96, 0.96, 0.99, 1.84]}}, "r²SCAN": {"distance_along_it_angstrom": [0.0, 1.05, 2.88, 4.59, 6.21, 7.2, 8.13], "uncorrected_energy_eV": [0.0, 0.11, 0.54, 1.66, 3.17, 1.73, 1.22], "lengths_angstrom": {"C153–C169": [1.65, 1.64, 1.64, 1.81, 2.91, 2.9, 3.01], "C153–H283": [4.0, 3.83, 3.25, 2.19, 1.81, 1.16, 1.07], "C169–O281": [3.22, 3.54, 2.94, 2.67, 2.21, 1.45, 1.41], "O281–H283": [0.96, 0.96, 0.97, 0.96, 1.0, 1.44, 1.85]}}}, "hydrogen's_vibrations_in_r²SCAN": {"moving_atoms_with_all_others_held": ["H283"], "harmonic_modes_per_cm": {"start": [371, 1167, 3697], "top": [843, 1306, 2847], "end": [782, 844, 3262]}, "note": "The top's unstable mode needs atoms that are held here, so it isn't among these, and the top's zero-point term keeps a mode too many.", "zero_point_energy_to_add_eV": {"barrier": {"H": -0.015, "D": -0.01}, "reverse_barrier": {"H": 0.007, "D": 0.005}, "reaction_energy": {"H": -0.021, "D": -0.015}}}, "rates": {"about": "Estimates as (kT/h) exp(−barrier/kT), with any zero-point term above, and with no entropy or tunnelling. They are for atoms that already lie as at that end, so the supply of a reactant isn't in them. A barrier under 0.15 eV has none, nor has a path with no top between its ends, or an end that is held or that lies over a dip. The isotope ratio is from the harmonic partition functions of the modes above. An error of 0.1 eV is a factor of 18 at 125 °C, and of 6 at 400 °C.", "forward at 125 °C": {"log10_per_second": {"HSE06": -29.2, "HISS": -30.4, "r²SCAN": -27.0, "r²SCAN+rVV10": -27.1, "RPBE": -27.9}, "spread_in_decades": 3.4, "rate_over_that_with_D_for_every_moving_H": 1.3}, "forward at 400 °C": {"log10_per_second": {"HSE06": -11.7, "HISS": -12.5, "r²SCAN": -10.5, "r²SCAN+rVV10": -10.5, "RPBE": -11.0}, "spread_in_decades": 2.0, "rate_over_that_with_D_for_every_moving_H": 1.2}, "reverse at 125 °C": {"log10_per_second": {"HSE06": -14.9, "HISS": -17.7, "r²SCAN": -11.9, "r²SCAN+rVV10": -11.6, "RPBE": -10.8}, "spread_in_decades": 6.9, "rate_over_that_with_D_for_every_moving_H": 1.0}, "reverse at 400 °C": {"log10_per_second": {"HSE06": -3.3, "HISS": -4.9, "r²SCAN": -1.5, "r²SCAN+rVV10": -1.4, "RPBE": -0.9}, "spread_in_decades": 4.0, "rate_over_that_with_D_for_every_moving_H": 1.0}}, "electrons_in_HSE06": {"gap of 4H-SiC, eV": 3.13, "start": {"iao_charges": {"O281": -0.77, "H282": 0.39, "H283": 0.38, "C153": -0.8, "C169": -0.1}}, "top": {"iao_charges": {"O281": -0.69, "H282": 0.37, "H283": 0.35, "C153": -1.25, "C169": 0.07}, "localised orbitals over the valence edge of 4H-SiC": [{"eV": 0.6, "spin": "both", "filling": 1.0, "largest_shares": {"C153": 0.44}}, {"eV": 2.79, "spin": "both", "filling": 0.0, "largest_shares": {"C169": 0.37, "O281": 0.07, "C155": 0.06, "C152": 0.06}}]}, "end": {"iao_charges": {"O281": -0.56, "H282": 0.39, "H283": 0.21, "C153": -1.06, "C169": 0.1}}}, "ends_in_HSE06": {"start": [{"atom": "O281", "bonds_angstrom": {"H283": 0.959, "H282": 0.959}, "bond_angles_degrees": [106.7]}, {"atom": "H282", "bonds_angstrom": {"O281": 0.959}}, {"atom": "H283", "bonds_angstrom": {"O281": 0.959}}, {"atom": "C153", "bonds_angstrom": {"C169": 1.636, "Si170": 1.904, "Si138": 1.909, "Si167": 1.926}, "bond_angles_degrees": [103.6, 103.9, 106.7, 111.3, 114.8, 115.5]}, {"atom": "C169", "bonds_angstrom": {"H183": 1.089, "C153": 1.636, "C155": 1.641, "C152": 1.644}, "bond_angles_degrees": [104.5, 105.1, 105.7, 112.9, 113.7, 113.7]}], "end": [{"atom": "O281", "bonds_angstrom": {"H282": 0.964, "C169": 1.401}, "bond_angles_degrees": [107.6]}, {"atom": "H282", "bonds_angstrom": {"O281": 0.964}}, {"atom": "H283", "bonds_angstrom": {"C153": 1.069}}, {"atom": "C153", "bonds_angstrom": {"H283": 1.069, "Si170": 1.823, "Si167": 1.842, "Si138": 1.844}, "bond_angles_degrees": [103.2, 104.2, 105.6, 112.4, 113.4, 116.3]}, {"atom": "C169", "bonds_angstrom": {"H183": 1.093, "O281": 1.401, "C152": 1.607, "C155": 1.63}, "bond_angles_degrees": [99.8, 102.3, 102.4, 112.4, 115.9, 119.9]}]}, "near_atoms_in_HSE06_angstrom": {"start": {"H283": [-0.24, -1.03, 2.13], "O281": [0.47, -1.64, 1.92], "H282": [0.05, -2.46, 1.65], "C153": [-0.38, 0.36, -1.59], "C169": [0.76, -0.72, -1.13], "H183": [0.75, -0.72, -0.04], "O241": [-0.19, 2.12, 0.61], "O225": [-2.15, -0.31, 0.69], "Si167": [-2.15, -0.02, -0.95], "Si170": [-0.07, 2.16, -1.03], "C152": [0.38, -2.27, -1.55], "C155": [2.29, -0.29, -1.55], "O233": [2.66, 1.61, 0.61], "O264": [-1.61, -2.91, 0.59], "O249": [0.24, 0.84, 3.02], "Si173": [2.81, 1.48, -1.02], "Si214": [-2.62, -1.78, 1.24], "Si138": [-0.49, 0.49, -3.49], "O280": [2.69, -0.3, 2.8], "Si190": [1.53, 0.19, 3.79], "C163": [-3.45, 1.31, -1.41], "C156": [-1.31, 3.39, -1.71], "O271": [-2.49, -1.84, 2.83], "C124": [0.78, -0.72, -4.13], "Si172": [3.71, -1.43, -0.89], "Si177": [1.6, -3.64, -0.94], "Si137": [0.35, -2.42, -3.47], "O246": [1.65, -3.79, 0.7], "Si140": [2.46, -0.24, -3.46], "C122": [-2.22, 0.04, -4.09], "O229": [0.83, -0.95, 4.66], "C154": [3.33, -3.17, -1.52]}, "top, those over 0.1 Å from the start": {"H283": [0.0, 0.0, 0.0], "O281": [0.39, -0.48, 0.77], "H282": [1.15, 0.05, 1.04], "C153": [-0.64, 0.61, -1.61], "C169": [1.42, -1.34, -1.0], "H183": [1.7, -1.65, 0.0], "O241": [-0.21, 2.29, 0.61], "O225": [-2.32, -0.2, 0.67], "Si167": [-2.24, 0.08, -0.97], "Si170": [-0.16, 2.24, -1.04], "C152": [0.53, -2.38, -1.58], "C155": [2.42, -0.4, -1.56], "O264": [-1.45, -2.75, 0.61], "O249": [0.21, 0.93, 3.07], "Si214": [-2.55, -1.71, 1.25], "O280": [2.52, -0.41, 2.68], "C163": [-3.55, 1.36, -1.43], "C156": [-1.35, 3.5, -1.73], "Si172": [3.88, -1.51, -0.89], "Si177": [1.69, -3.8, -0.95], "O229": [0.76, -0.99, 4.57]}, "end, those over 0.1 Å from the start": {"H283": [0.07, -0.01, -1.35], "O281": [0.61, -0.63, 0.29], "H282": [1.19, -0.42, 1.03], "C153": [-0.69, 0.67, -1.69], "C169": [1.37, -1.29, -0.68], "H183": [2.0, -1.91, -0.04], "O241": [-0.21, 2.26, 0.58], "O225": [-2.24, -0.2, 0.69], "Si167": [-2.26, 0.07, -0.95], "Si170": [-0.15, 2.29, -1.05], "C152": [0.52, -2.4, -1.48], "C155": [2.46, -0.38, -1.48], "O264": [-1.49, -2.79, 0.64], "O249": [0.26, 0.81, 2.91], "Si214": [-2.54, -1.71, 1.26], "Si138": [-0.55, 0.56, -3.53], "O280": [2.51, -0.51, 2.61], "Si190": [1.5, 0.12, 3.7], "C163": [-3.53, 1.37, -1.42], "C156": [-1.35, 3.5, -1.74], "Si172": [3.89, -1.48, -0.9], "Si177": [1.68, -3.79, -0.95], "O246": [1.72, -3.93, 0.7], "O229": [0.76, -1.0, 4.56]}}, "other_routes_in_r²SCAN": ["Its top lies 0.05 eV over the given one's."], "run_times": ["r²SCAN relaxation in our DFT code (280 atoms): 35 s on 16 vCPUs (AMD EPYC).", "r²SCAN single point with a search for lower states in our DFT code, 4 runs (280 to 283 atoms): 97 to 239 s each on 16 vCPUs (AMD EPYC, Intel Xeon).", "sketches of the reaction's routes from a model of springs: 4 s on 2 vCPUs (AMD EPYC).", "searches for saddles and their ends with a learned potential, and not DFT (283 atoms): 116 s on one shared H100.", "r²SCAN single point in our DFT code, 4 runs (283 atoms): 34 to 115 s each on 16 vCPUs (AMD EPYC, Intel Xeon).", "r²SCAN relaxation of a reaction's end in our DFT code, 4 runs (283 atoms): 59 to 373 s each on 16 vCPUs (AMD EPYC, Intel Xeon).", "r²SCAN elastic band in our DFT code, 2 runs (283 atoms): 1,931 to 2,346 s each on 16 vCPUs (Intel Xeon).", "HSE06 relaxation in our DFT code (280 atoms): 266 s on 16 vCPUs (AMD EPYC).", "HSE06 single point with a search for lower states in our DFT code (280 atoms): 32 s on one H200.", "HSE06 relaxation of a reaction's end in our DFT code, 2 runs (283 atoms): 450 to 571 s each on 16 vCPUs (Intel Xeon).", "HSE06 elastic band in our DFT code (283 atoms): 4,221 s on 32 vCPUs (Intel Xeon).", "HSE06 single point with a search for lower states in our DFT code, 3 runs (283 atoms): 879 to 1,309 s each on 32 vCPUs (Intel Xeon).", "HISS single point with a search for lower states in our DFT code, 3 runs (283 atoms): 529 to 1,100 s each on 32 vCPUs (AMD EPYC, Intel Xeon).", "HISS single point with a search for lower states in our DFT code (280 atoms): 51 s on one H200.", "RPBE single point with a search for lower states in our DFT code, 4 runs (280 to 283 atoms): 58 to 372 s each on 16 vCPUs (AMD EPYC, AMD EPYC 9755, Intel Xeon).", "r²SCAN+rVV10 single point with a search for lower states in our DFT code, 4 runs (280 to 283 atoms): 80 to 506 s each on 16 vCPUs (AMD EPYC, Intel Xeon).", "r²SCAN displacements of hydrogen in our DFT code, 3 runs (283 atoms): 171 to 544 s each on 16 vCPUs (AMD EPYC 9755, Intel Xeon)."]}